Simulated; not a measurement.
{"step": "SiHF2* → SiF2* + H*", "face": "Mo₃Si(110)", "about": "Part of a network of reactions for the thermal atomic layer deposition of Mo3Si on itself. The slab was cut from the crystal at rev-vdW-DF2's lattice (a = 4.891 Å), and is 6.7 Å thick, with its lowest 44% of atoms held and Si outermost. In rev-vdW-DF2 it had the lowest surface energy of 15 endings of 5 low-index faces that aren't polar, each in its smallest cell, at chemical potentials midway between those of the film's equilibria with its two neighbouring solids. In rev-vdW-DF2's tests of this slab with Cl, CO and an adatom, a finer k-mesh than the energies' moved an energy of adsorption by up to 0.008 eV (0.5%), a wider cell (where the site was the same) by 0.005 eV (0.3%), and more held layers by 0.05 eV (3.1%), where the percentages are of those energies' mean size.", "method": "Plane-wave PAW DFT in our DFT code. rev-vdW-DF2 made the structures and vibrations, from starts that learned potentials proposed, and r²SCAN+rVV10, optB88-vdW and RPBE are single points on those structures. optB88-vdW is close kin to rev-vdW-DF2, so their agreement shows little, and RPBE has no dispersion, so it binds large fragments too weakly. A star marks what is adsorbed. Each fragment is alone in its cell on a clean face, where a film that grows is crowded and rough. Energies are electronic, with no zero-point energy unless they say so. The slab is Mo48Si24, with its lowest 32 atoms held, in a cell of 1.35 nm² by 22.5 Å, with a dipole correction. Its k-mesh is 2×2 shifted for structures and 3×3 shifted for energies, which are extrapolated from a Gaussian smearing of 0.2 eV. Each energy had a search for lower electronic states. rev-vdW-DF2's also tested for a magnet, and the other methods have spin only where it found one. Wavenumbers are with the slab held still, so by the reduced mass the stretch of a bond to one of its atoms is too low, by up to about half where that atom is much the lighter. Reactants and products are each at their lowest found, and apart, from runs that aren't among those timed here. Atoms count as bonded within 1.22 times the sum of their covalent radii plus 0.1 Å, and hollows of different stacking aren't told apart.", "search": "The learned potential PET-MAD began 18 scans and 40 guesses with the bonds half made, and refined the lowest, which it also tried at 24 other places. Another learned potential climbed from 32 copies of the lowest tops. DFT tried 3 of the lowest paths, and a lower one may exist. Moves between sites and conformers are taken to be faster than the step. One calculator jumped between all these structures, which is the likely cause of any warning on its trajectory's energy.", "known_errors": ["Against 15 barriers of small molecules on Ru, Rh, Ir and NiAl, derived from measurements (three are those of functionals that match molecular beams, one of them RPBE), the mean absolute error was 0.41 eV (46% of the mean size) in rev-vdW-DF2, 0.50 (55%) in r²SCAN+rVV10, 0.35 (39%) in optB88-vdW and 0.16 (18%) in RPBE. On average rev-vdW-DF2 put the 7 from the gas 0.56 eV (77%) too low, the 5 splittings on the surface 0.29 eV (31%) too low and the 3 recombinations 0.28 eV (22%) too high. In rev-vdW-DF2, 29 differences between them of over 0.2 eV (0.87 on average) were 58% off, and 86% had the right sign. So rev-vdW-DF2 missed our pass mark (0.2 eV and 25%, with differences under 50% off and 85% right in sign). RPBE met it. Trends between faces are barely tested. No measured case had a halogen, a precursor or a large ligand, or was on Mo or a silicide.", "A random 162 steps were searched again on PET-MAD alone, about three times as hard and from another seed. In rev-vdW-DF2 its top was over 0.1 eV lower (about 14% of a typical barrier) in 24, and that much higher in 11. Only 10 of the lower ones were converged saddles that lead to the products, and those were at most 0.5 eV lower.", "As a test of the program alone, VASP made r²SCAN+rVV10 single points on the same structures for 1099 steps of smaller fragments without spin. Its barriers differed from our DFT code's by a mean 0.004 eV (0.6% of their mean size), and by at most 0.03."], "outcome": "The top is a saddle that was converged on DFT's forces, with a negative curvature along its mode. DFT relaxations from its two sides gave the structures before and after it. Those could stop at 0.05 eV/Å, so either may be a shelf and no true minimum.", "top_above_the_reactants_eV": {"rev-vdW-DF2": 0.4, "r²SCAN+rVV10": 0.49, "optB88-vdW": 0.38, "RPBE": 0.42, "range": "0.11 eV, 26% of their mean size (0.11 eV without RPBE)"}, "reaction_energy_eV": {"rev-vdW-DF2": 0.34, "r²SCAN+rVV10": 0.35, "optB88-vdW": 0.38, "RPBE": 0.39, "range": "0.05 eV, 14% of their mean size (0.04 eV without RPBE)", "signs": "agree"}, "rates": {"about": "By transition-state theory, at kT/h over the highest in free energy of the top and the two sides, with no tunnelling, diffusion or count of equivalent paths. Where two fragments meet, a constant is per site, and is to be multiplied by both coverages. The adsorbate's atoms vibrate harmonically on a rigid slab, with imaginary modes and those under 50 cm⁻¹ raised to that, which understates the entropy of what is loosely bound.", "°C": [200, 300, 400], "forward": {"rev-vdW-DF2_zero_point_change_to_the_top_eV": -0.05, "rev-vdW-DF2_prefactor_over_the_top_at_300_°C_per_s": "9.1e+12", "log10_rate_constant_per_s": {"rev-vdW-DF2": [9.2, 9.9, 10.4], "r²SCAN+rVV10": [8.2, 9.1, 9.7], "optB88-vdW": [9.4, 10.0, 10.5], "RPBE": [8.9, 9.7, 10.2], "range": [1.2, 0.9, 0.8], "range_without_RPBE": [1.2, 0.9, 0.8]}}, "backward": {"rev-vdW-DF2_zero_point_change_to_the_top_eV": -0.02, "rev-vdW-DF2_prefactor_over_the_top_at_300_°C_per_s": "4.1e+12", "log10_rate_constant_per_s": {"rev-vdW-DF2": [12.2, 12.3, 12.4], "r²SCAN+rVV10": [11.4, 11.6, 11.8], "optB88-vdW": [12.9, 12.9, 12.9], "RPBE": [12.5, 12.5, 12.6], "range": [1.5, 1.3, 1.1], "range_without_RPBE": [1.5, 1.3, 1.1]}}}, "in_rev-vdW-DF2": {"apart": {"SiHF2*": "Si to 2 Mo and 2 Si; H to 1 Mo", "SiF2*": "Si to 1 Mo and 1 Si", "H*": "H to 3 Mo"}, "along_the_path": {"before": {"eV_against_the_top_on_the_structures_mesh": -0.39, "parting_Si2–H3_Å": 1.71, "bonded": "Si to 2 Mo and 2 Si; H to 1 Mo"}, "top": {"eV_against_the_top_on_the_structures_mesh": 0.0, "parting_Si2–H3_Å": 2.81, "bonded": "Si to 1 Mo and 1 Si; H to 1 Mo"}, "after": {"eV_against_the_top_on_the_structures_mesh": -0.04, "parting_Si2–H3_Å": 3.06, "bonded": "Si to 1 Mo and 1 Si; H to 1 Mo"}}, "at_the_top": {"bonds_to_the_slab_Å": {"Si2–Mo(s)": [2.4], "Si2–Si(s)": [2.8], "H3–Mo(s)": [1.74]}, "own_bonds_Å": {"F1–Si2": 1.61, "Si2–F4": 1.61}, "bader_charge_e": -0.38, "bader_charges_e": {"F1": -0.85, "Si2": 1.65, "H3": -0.32, "F4": -0.86}, "work_function_eV": {"clean": 4.7, "with_it": 5.11}, "d_band_centre_of_the_bonded_atoms_when_clean_eV": -0.28, "largest_move_of_a_slab_atom_Å": 0.16, "wavenumbers_cm-1": "28i 48 71 169 197 230 379 489 520 822 840 1721", "structure_Å": "F1 0.00 0.00 2.95; Si2 0.74 -0.93 1.86; H3 -2.00 -0.77 1.27; F4 1.20 -2.14 2.82; Mo(s) 1.25 -0.54 -0.45; Si(s) -0.27 -2.74 -0.02; Mo(s) -1.95 -0.83 -0.47"}}, "run_times": ["a search for a fragment's poses with the learned potential PET-MAD (76 atoms): 439 s on 16 vCPUs (AMD EPYC).", "a search for a step's saddles with the learned potential PET-MAD (76 atoms): 718 s on 16 vCPUs (AMD EPYC).", "rev-vdW-DF2 search for a saddle and its ends in our DFT code, with the learned potential PET-MAD choosing the steps (76 atoms): 756 s on 16 vCPUs (AMD EPYC).", "rev-vdW-DF2 relaxation of a slab in our DFT code (72 atoms): 31 s on 16 vCPUs (AMD EPYC).", "rev-vdW-DF2 single point on a slab in our DFT code, with a search for lower electronic states, 3 runs (72 to 76 atoms): 19 to 366 s each on 16 vCPUs (AMD EPYC).", "r²SCAN+rVV10 single point on a slab in our DFT code, with a search for lower electronic states, 2 runs (72 to 76 atoms): 95 to 182 s each on 16 vCPUs (AMD EPYC).", "optB88-vdW single point on a slab in our DFT code, with a search for lower electronic states, 2 runs (72 to 76 atoms): 30 to 80 s each on 16 vCPUs (AMD EPYC).", "RPBE single point on a slab in our DFT code, with a search for lower electronic states, 2 runs (72 to 76 atoms): 39 to 64 s each on 16 vCPUs (AMD EPYC).", "searches for saddles and their ends with a learned potential, and not DFT (76 atoms): 32 s on one shared H100.", "rev-vdW-DF2 force constants of an adsorbate by finite differences in our DFT code (76 atoms): 387 s on 16 vCPUs (AMD EPYC)."]}